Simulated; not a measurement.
{"formula": "Ba2CuGaS4", "space_group": "P2_1/m", "property": "large polarons", "method": {"name": "r²SCAN, by Fröhlich's model and Feynman's solution of it, from the band masses, the Born charges and the vibrations at Γ", "program": "dft", "known_error": "In our tests on six simple semiconductors and halides, the electrons' coupling lay within 20% of the value that follows from measurements in five (listed by Devreese, arXiv:cond-mat/0004497) and was half of it in CuCl (whose measured phonon we took from memory), and holes, edges of d or f bands and compounds of Pb, Bi or Po weren't tested."}, "notes": ["Masses are in electron masses, at the polar phonons' energy from each band edge, and α is the Fröhlich coupling. The model leaves out short-range forces, which can trap a carrier whatever its α.", "Here k is in the reciprocal vectors of the cell that is given.", "The remaining notes are on the crystal's structure and ground state.", "r²SCAN puts Cu's and Ag's filled d levels too high, so such a compound's gap is typically 0.6 to 1.1 eV too narrow, and can close."], "caution": "Some of these results are doubtful; see the notes after them.", "structure": {"cell": {"a": 7.243, "b": 6.963, "c": 8.046, "beta": 106.23}, "sites": [["Ba", "2e", 0.2429, 0.25, 0.4377], ["Ba", "2e", 0.2555, 0.25, 0.9369], ["Cu", "2e", 0.737, 0.25, 0.3087], ["Ga", "2e", 0.7129, 0.25, 0.8024], ["S", "2e", 0.891, 0.25, 0.0917], ["S", "2e", 0.8915, 0.25, 0.6032], ["S", "4f", 0.4933, 0.003, 0.2513]], "relaxed_in": "r²SCAN", "starting_structure": "a guess, made by putting other elements into another crystal's structure, and relaxing or resizing it with learned potentials"}, "values": {"electron_frohlich_coupling": null, "electron_polaron_binding_meV": null, "electron_polaron_mass_m_e": null, "hole_frohlich_coupling": null, "hole_polaron_binding_meV": null, "hole_polaron_mass_m_e": null, "mean_longitudinal_polar_phonon_meV": null}, "ground_state": {"method": "r²SCAN", "program": "dft", "energy_above_hull_meV_per_atom": 7, "magnetic_order": "none"}, "notes_on_the_results": {"notes": ["A polar vibration is so soft that the coupling depends on small errors in the forces. The lowest polar one lies at 21 cm⁻¹, and its kinetic energy is 54% S and 31% Ba. Adding (2.5 meV)² to the square of each vibration's energy changes the coupling by more than our limit of 8%.", "ε∞ is 5.93 and ε₀ is too large to be sure of, and 1/ε∞ − 1/ε₀, as a mean over directions, is 0.127. The longitudinal polar modes that screen most lie between 4 and 43 meV. One mean stands for them only roughly. Of all this, only ε∞ counts as a value.", "Electrons, at the zone-boundary point k = (0.5, 0, 0): the conductivity mass is 0.42, and α uses ⟨√m⟩² = 0.44. Summed over the polar modes, α is 2.74, and with a mean phonon of 16 meV the length √(ħ/2mω) is 23.0 Å. The polaron is bound by 46.5 meV, and its mass is 0.75. None of these numbers for the electrons counts as a value, since they rest on that soft vibration.", "Holes, at Γ: the conductivity mass is 1.1, and α uses ⟨√m⟩² = 1.5. Summed over the polar modes, α is 4.47, and with a mean phonon of 17 meV the length √(ħ/2mω) is 12.3 Å. The polaron is bound by 82.5 meV, and its mass is 20. With the band's anisotropy, the coupling is taken to add to the polaron's mass as α = 7.34 would in a round band. By direction and band, the masses run from about 0.43 to 3.5 or more, so one mass stands for them only roughly. The polaron's mass is unsure, since at so strong a coupling it rises steeply with any error in α, and the carrier may trap itself. None of these numbers for the holes counts as a value, since they rest on that soft vibration."]}, "run_times": {"this_property": ["r²SCAN DFPT Γ-point phonons, permittivity and Born charges with their ground state (16 atoms, 40 k-points, further k-points of its own for the field's response): 94 s on 16 vCPUs (AMD EPYC).", "r²SCAN DFPT Γ-point phonons with their ground state (16 atoms, 144 k-points): 87 s on 16 vCPUs (AMD EPYC).", "r²SCAN single point with band energies, 2 runs (16 atoms, 24 k-points, bands at 105 k-points): 14 to 20 s each on 16 vCPUs (AMD EPYC).", "Together these used 57 vCPU-minutes."]}}